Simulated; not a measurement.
{"formula": "Sr2AuZn", "space_group": "P2_1/m", "property": "Bader charges", "method": {"name": "r²SCAN, with Bader's analysis of the density", "program": "our DFT code", "known_error": "In our tests on over 100 crystals, our DFT code's and VASP's mean charges of an element differed by 0.01 e in the median, and by about 0.3 e at most, in perchlorates, where our DFT code's match a calculation with all the electrons."}, "notes": ["A Bader charge is not an oxidation state: in a salt it's usually smaller, and in an alloy it also counts how the atoms share the space.", "Our own script averages the atoms' charges, and gives any maximum of the density on a bond between two like atoms of a non-metal or metalloid to those atoms.", "Electrons between the atoms, as in an electride, count as an atom's unless the density has a maximum there.", "The values leave out spin–orbit coupling."], "values": {"mean_charges_e": {"Sr": 1.28, "Au": -1.71, "Zn": -0.85}, "mean_basin_volumes_Å3": {"Sr": 23.2, "Au": 41.4, "Zn": 33.4}}, "structure": {"cell": {"a": 6.261, "b": 4.566, "c": 8.974, "beta": 109.03}, "sites": [["Sr", "2e", 0.2075, 0.25, 0.4269], ["Sr", "2e", 0.7193, 0.25, 0.9309], ["Au", "2e", 0.1626, 0.25, 0.7809], ["Zn", "2e", 0.656, 0.25, 0.2794]], "relaxed_in": "r²SCAN", "starting_structure": "a calculated one from the Alexandria database"}, "ground_state": {"method": "r²SCAN", "program": "our DFT code", "energy_above_hull_meV_per_atom": 5, "magnetic_order": "none"}, "run_times": {"this_property": ["Our DFT code, r²SCAN single point with Bader charges (8 atoms, 378 k-points): 14 s on 16 vCPUs (AMD EPYC)."]}}